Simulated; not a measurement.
{"step": "AlH3(N(CH3)3)* → AlH3* + N(CH3)3*", "face": "W(110)", "about": "Part of a network of reactions for the thermal atomic layer deposition of W on itself. The slab was cut from the crystal at rev-vdW-DF2's lattice (a = 3.172 Å), and is 6.7 Å thick, with its lowest 50% of atoms held. In rev-vdW-DF2's tests of this slab with Cl, CO and an adatom, a finer k-mesh than the energies' moved an energy of adsorption by up to 0.04 eV (2.1%), a wider cell (where the site was the same) by 0.010 eV (0.5%), and more held layers by 0.02 eV (0.8%), where the percentages are of those energies' mean size.", "method": "Plane-wave PAW DFT in our DFT code. rev-vdW-DF2 made the structures and vibrations, from starts that learned potentials proposed, and r²SCAN+rVV10, optB88-vdW and RPBE are single points on those structures. optB88-vdW is close kin to rev-vdW-DF2, so their agreement shows little, and RPBE has no dispersion, so it binds large fragments too weakly. A star marks what is adsorbed. Each fragment is alone in its cell on a clean face, where a film that grows is crowded and rough. Energies are electronic, with no zero-point energy unless they say so. The slab is W64, with its lowest 32 atoms held, in a cell of 1.14 nm² by 30 Å, with a dipole correction. Its k-mesh is 3×3 for structures and 3×3 for energies, which are extrapolated from a Gaussian smearing of 0.2 eV. Each energy had a search for lower electronic states. rev-vdW-DF2's also tested for a magnet, and the other methods have spin only where it found one. Wavenumbers are with the slab held still, so by the reduced mass the stretch of a bond to one of its atoms is too low, by up to about half where that atom is much the lighter. Reactants and products are each at their lowest found, and apart, from runs that aren't among those timed here. For a metal complex that any cycle doses, a whole silane, H2, O2, O3 and N2O, that is only among the forms in which it lands from the gas. Free molecules and solids were relaxed in rev-vdW-DF2 too, in cells and meshes of their own, and each method has one cutoff for them and the slab. Atoms count as bonded within 1.22 times the sum of their covalent radii plus 0.1 Å, and hollows of different stacking aren't told apart.", "search": "The learned potential PET-MAD began 18 scans and 40 guesses with the bonds half made, and refined the lowest, which it also tried at 24 other places. Another learned potential climbed from 32 copies of the lowest tops. DFT tried 2 of the lowest paths, and a lower one may exist. Moves between sites and conformers are taken to be faster than the step. One calculator jumped between all these structures, which is the likely cause of any warning on its trajectory's energy.", "known_errors": ["Against 15 barriers of small molecules on Ru, Rh, Ir and NiAl, derived from measurements (three are those of functionals that match molecular beams, one of them RPBE), the mean absolute error was 0.41 eV (46% of the mean size) in rev-vdW-DF2, 0.50 (55%) in r²SCAN+rVV10, 0.35 (39%) in optB88-vdW and 0.16 (18%) in RPBE. On average rev-vdW-DF2 put the 7 from the gas 0.56 eV (77%) too low, the 5 splittings on the surface 0.29 eV (31%) too low and the 3 recombinations 0.28 eV (22%) too high. In rev-vdW-DF2, 29 differences between them of over 0.2 eV (0.87 on average) were 58% off, and 86% had the right sign. So rev-vdW-DF2 missed our pass mark (0.2 eV and 25%, with differences under 50% off and 85% right in sign). RPBE met it. Trends between faces are barely tested. No measured case had a halogen, a precursor or a large ligand, or was on Mo or a silicide.", "In all 26 whole reactions that were checked against tabulated enthalpies (of metal halides, carbonyls and RuO₄), all four methods put the way from the gaseous precursor to the film too far uphill, by a mean 1.6 to 1.9 eV a molecule (47% to 57% of the mean size). Their spread doesn't show this error, and how it's shared among the steps is unknown.", "A random 162 steps were searched again on PET-MAD alone, about three times as hard and from another seed. In rev-vdW-DF2 its top was over 0.1 eV lower (about 14% of a typical barrier) in 24, and that much higher in 11. Only 10 of the lower ones were converged saddles that lead to the products, and those were at most 0.5 eV lower.", "As a test of the program alone, VASP made r²SCAN+rVV10 single points on the same structures for 1099 steps of smaller fragments without spin. Its barriers differed from our DFT code's by a mean 0.004 eV (0.6% of their mean size), and by at most 0.03."], "outcome": "The top is a saddle that was converged on DFT's forces, with a negative curvature along its mode. DFT relaxations from its two sides gave the structures before and after it. Those could stop at 0.05 eV/Å, so either may be a shelf and no true minimum.", "top_above_the_reactants_eV": {"rev-vdW-DF2": 1.43, "r²SCAN+rVV10": 1.56, "optB88-vdW": 1.43, "RPBE": 1.56, "range": "0.13 eV, 9% of their mean size (0.13 eV without RPBE)"}, "top_above_the_free_molecule_eV": {"rev-vdW-DF2": -2.4, "r²SCAN+rVV10": -2.85, "optB88-vdW": -2.25, "RPBE": -1.37, "range": "1.48 eV, 67% of their mean size (0.60 eV without RPBE)", "signs": "agree"}, "reaction_energy_eV": {"rev-vdW-DF2": 0.52, "r²SCAN+rVV10": 0.62, "optB88-vdW": 0.48, "RPBE": 0.79, "range": "0.31 eV, 51% of their mean size (0.14 eV without RPBE)", "signs": "agree"}, "rates": {"about": "By transition-state theory, at kT/h over the highest in free energy of the top and the two sides, with no tunnelling, diffusion or count of equivalent paths. Where two fragments meet, a constant is per site, and is to be multiplied by both coverages. The adsorbate's atoms vibrate harmonically on a rigid slab, with imaginary modes and those under 50 cm⁻¹ raised to that, which understates the entropy of what is loosely bound.", "°C": [200, 300, 400], "forward": {"rev-vdW-DF2_zero_point_change_to_the_top_eV": -0.11, "rev-vdW-DF2_prefactor_over_the_top_at_300_°C_per_s": "8.5e+12", "log10_rate_constant_per_s": {"rev-vdW-DF2": [-1.2, 1.3, 3.1], "r²SCAN+rVV10": [-2.6, 0.2, 2.1], "optB88-vdW": [-1.2, 1.3, 3.1], "RPBE": [-2.5, 0.2, 2.1], "range": [1.4, 1.1, 1.0], "range_without_RPBE": [1.4, 1.1, 1.0]}}, "backward": {"rev-vdW-DF2_zero_point_change_to_the_top_eV": -0.03, "rev-vdW-DF2_prefactor_over_the_top_at_300_°C_per_s": "3.3e+12", "log10_rate_constant_per_s": {"rev-vdW-DF2": [3.1, 4.8, 5.9], "r²SCAN+rVV10": [2.8, 4.5, 5.7], "optB88-vdW": [2.8, 4.5, 5.7], "RPBE": [4.8, 6.1, 7.1], "range": [2.0, 1.6, 1.4], "range_without_RPBE": [0.3, 0.3, 0.2]}}, "from_the_gas": {"about": "Of an ideal gas that is trapped at every collision, and then either leaves or takes this step, on 15 sites a nm².", "collisions_per_site_and_s_at_10_Pa": [8600.0, 7800.0, 7200.0], "log10_chance_per_collision": {"rev-vdW-DF2": [0.0, 0.0, 0.0], "r²SCAN+rVV10": [0.0, 0.0, 0.0], "optB88-vdW": [0.0, 0.0, 0.0], "RPBE": [0.0, 0.0, 0.0], "range": [0.0, 0.0, 0.0], "range_without_RPBE": [0.0, 0.0, 0.0]}}}, "in_rev-vdW-DF2": {"apart": {"AlH3(N(CH3)3)*": "Al to 3 W; H to 1 W (×3)", "AlH3*": "Al to 3 W; H to 1 W (×2)", "N(CH3)3*": "N to 1 W"}, "along_the_path": {"before": {"eV_against_the_top_on_the_structures_mesh": -1.35, "parting_Al1–N6_Å": 2.02, "bonded": "Al to 4 W; H to 1 W (×3)"}, "top": {"eV_against_the_top_on_the_structures_mesh": 0.0, "parting_Al1–N6_Å": 3.14, "bonded": "Al to 4 W; H to 1 W (×3)"}, "after": {"eV_against_the_top_on_the_structures_mesh": -0.09, "parting_Al1–N6_Å": 3.66, "bonded": "Al to 3 W; H to 1 W (×3)"}}, "at_the_top": {"bonds_to_the_slab_Å": {"Al1–W(s)": [2.55, 2.55, 2.65, 3.27], "H15–W(s)": [1.91], "H16–W(s)": [1.92], "H17–W(s)": [1.9]}, "own_bonds_Å": {"C2–N6": 1.46, "N6–C7": 1.46, "N6–C11": 1.46, "Al1–H15": 1.75, "Al1–H16": 1.77, "Al1–H17": 1.75}, "bader_charge_e": -0.05, "bader_charges_e": {"Al1": 1.84, "C2": 0.31, "N6": -0.97, "C7": 0.28, "C11": 0.32}, "work_function_eV": {"clean": 5.02, "with_it": 3.8}, "d_band_centre_of_the_bonded_atoms_when_clean_eV": 0.0, "largest_move_of_a_slab_atom_Å": 0.11, "wavenumbers_cm-1": "47i 37 52 77 112 139 170 255 266 291 293 329 380 406 412 415 440 571 812 995 1009 1014 1026 1062 1075 1086 1107 1160 1241 1249 1269 1343 1353 1370 1380 1411 1413 1419 1423 1441 1442 1459 2828 2838 2846 2895 2944 2950 2962 3000 3000", "structure_Å": "Al1 0.00 0.00 1.92; C2 -3.67 1.17 3.54; H3 -3.76 0.10 3.30; H4 -4.32 1.74 2.86; H5 -4.01 1.33 4.59; N6 -2.28 1.61 3.36; C7 -1.41 0.89 4.28; H8 -1.66 1.09 5.35; H9 -1.51 -0.20 4.13; H10 -0.36 1.21 4.15; C11 -2.15 3.05 3.58; H12 -1.13 3.37 3.36; H13 -2.83 3.59 2.90; H14 -2.41 3.33 4.62; H15 0.65 1.62 1.93; H16 1.44 -1.02 1.99; H17 -1.30 -1.16 1.93; W(s) -1.32 -1.09 0.03; W(s) -2.19 1.55 0.03; W(s) 1.55 -1.10 0.07; W(s) 0.59 1.61 0.03"}}, "doubts": ["Some of these results are doubtful; see the notes after them."], "notes_on_the_results": {"doubts": ["On PET-MAD the molecule broke as it landed in 30 of 112 tries, so it probably also has a faster way to split than this one."]}, "run_times": ["a search for a fragment's poses with the learned potential PET-MAD (81 atoms): 1,148 s on 16 vCPUs (Intel Xeon).", "a search for a step's saddles with the learned potential PET-MAD (81 atoms): 2,050 s on 16 vCPUs (AMD EPYC).", "rev-vdW-DF2 search for a saddle and its ends in our DFT code, with the learned potential PET-MAD choosing the steps, 2 runs (81 atoms): 1,166 to 2,687 s each on 16 vCPUs (AMD EPYC, Intel Xeon).", "rev-vdW-DF2 relaxation of a slab in our DFT code (64 atoms): 78 s on 16 vCPUs (Intel Xeon).", "rev-vdW-DF2 single point on a slab in our DFT code, with a search for lower electronic states, 3 runs (64 to 81 atoms): 45 to 855 s each on 16 vCPUs (AMD EPYC, Intel Xeon).", "r²SCAN+rVV10 single point on a slab in our DFT code, with a search for lower electronic states, 2 runs (64 to 81 atoms): 330 to 790 s each on 16 vCPUs (Intel Xeon).", "optB88-vdW single point on a slab in our DFT code, with a search for lower electronic states, 2 runs (64 to 81 atoms): 65 to 246 s each on 16 vCPUs (AMD EPYC, Intel Xeon).", "RPBE single point on a slab in our DFT code, with a search for lower electronic states, 2 runs (64 to 81 atoms): 79 to 104 s each on 16 vCPUs (AMD EPYC, Intel Xeon).", "searches for saddles and their ends with a learned potential, and not DFT (81 atoms): 26 s on one shared H100.", "rev-vdW-DF2 force constants of an adsorbate by finite differences in our DFT code, 3 runs (81 atoms): 2,144 to 2,234 s each on 16 vCPUs (Intel Xeon)."]}